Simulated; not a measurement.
{"formula": "Ru2MnSi", "space_group": "P4/mmm", "property": "Bader charges", "method": {"name": "r²SCAN, with Bader's analysis of the density", "program": "our DFT code", "known_error": "In our tests on over 100 crystals, our DFT code's and VASP's mean charges of an element differed by 0.01 e in the median, and by about 0.3 e at most, in perchlorates, where our DFT code's match a calculation with all the electrons."}, "notes": ["A Bader charge is not an oxidation state: in a salt it's usually smaller, and in an alloy it also counts how the atoms share the space.", "Our own script averages the atoms' charges, and gives any maximum of the density on a bond between two like atoms of a non-metal or metalloid to those atoms.", "Electrons between the atoms, as in an electride, count as an atom's unless the density has a maximum there.", "The remaining notes are on the crystal's structure and ground state.", "r²SCAN can give a metal moments that are too large, or that the real one lacks, and can choose the wrong order."], "values": {"mean_charges_e": {"Ru": -0.67, "Mn": 0.78, "Si": 0.56}, "mean_basin_volumes_Å3": {"Ru": 15.5, "Mn": 9.2, "Si": 10.6}}, "structure": {"cell": {"a": 4.147, "c": 2.957}, "sites": [["Ru", "2e", 0, 0.5, 0.5], ["Mn", "1a", 0, 0, 0], ["Si", "1c", 0.5, 0.5, 0]], "relaxed_in": "r²SCAN", "starting_structure": "a calculated one from the Open Quantum Materials Database"}, "ground_state": {"method": "r²SCAN", "program": "our DFT code", "energy_above_hull_meV_per_atom": 43, "magnetic_order": "ferromagnetic"}, "notes_on_the_results": {"notes": ["The remaining notes are on the crystal's structure and ground state.", "The crystal lies 43 meV per atom above another structure of this formula, one from the Materials Project in space group Fm-3m."]}, "run_times": {"this_property": ["Our DFT code, r²SCAN single point with Bader charges (4 atoms, 4,096 k-points, spin-polarised): 83 s on 4 vCPUs (Intel Xeon)."]}}